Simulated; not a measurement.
{"formula": "La2Pd3Si5", "space_group": "Ibam", "property": "orbital make-up of the electronic states", "method": {"name": "r²SCAN, with Löwdin's projections of the states", "program": "our DFT code", "known_error": "In our tests on 61 crystals, our DFT code and VASP agreed within 0.05 eV on a centre and 1 point on a share nine times in ten, but another choice of orbitals often changes a share by 10 to 60% of itself, and typically moves a centre by 0.1 eV, or by 0.3 for an early metal's d and 0.7 for a metal's p."}, "notes": ["Our DFT code projects the states on free atoms' orbitals, made orthogonal by Löwdin's method, and our own script averages over energy, so counts and shares are approximate.", "A shell's centre is the mean energy of the middle 80% of its filled states, over all its element's atoms, and its marks are the means around their 10% and 90% points. Its count includes its share of the bonds, so a formally empty shell has one too.", "Energies are from the Fermi level, and states are counted down to −12 eV, or −17 for La 5d and Si 3p. A shell may have gaps between its marks, so its centre is a mean and needn't be a level. Weight in a distant band can pull a mark far out, and the centre too.", "Densities of states are of both spins, and are converged to about 5%, except beside narrow peaks and in dips. Those at the Fermi level are averaged over about 0.1 eV, so beside a steep edge they take in its tail.", "The rest of the states lies in shells that aren't named, such as most elements' outer s, or in no orbital, as between the atoms. Most metals' empty p shells aren't projected on, so their neighbours' counts and shares take in part of that weight.", "The d shell of La is wide enough to take in part of the neighbours' states, so its weight in the filled states and at the Fermi level can be too high.", "The f shell of La is empty in the free atom, so its count is mixed in from other states, and its weight in the filled states and at the Fermi level depends much on the projection."], "values": {"filled_shells": {"La 5d": {"electrons_per_atom": 2.3, "centre_eV": -2.94, "lower_mark_eV": -8.1, "upper_mark_eV": -0.6}, "La 4f": {"electrons_per_atom": 0.2, "centre_eV": -2.13, "lower_mark_eV": -5.9, "upper_mark_eV": -0.3}, "Pd 4d": {"electrons_per_atom": 9.2, "centre_eV": -4.25, "lower_mark_eV": -5.9, "upper_mark_eV": -2.4}, "Si 3p": {"electrons_per_atom": 2.7, "centre_eV": -3.7, "lower_mark_eV": -7.6, "upper_mark_eV": -0.9}}, "states_at_the_fermi_level_per_eV_per_atom": 0.26, "mean_states_per_eV_per_atom_in_ranges_from_the_fermi_level": {"−1.5 to 0 eV": 0.42, "−0.3 to 0 eV": 0.29, "0 to 0.3 eV": 0.25, "0 to 1.5 eV": 0.34}, "shares_at_the_fermi_level_percent": {"Si 3p": 40, "La 5d": 23, "Pd 4d": 18, "La 4f": 6, "the rest": 13}, "states_at_the_fermi_level_per_eV_per_atom_of_its_element": {"La 5d": 0.3, "La 4f": 0.079, "Pd 4d": 0.15, "Si 3p": 0.21}}, "structure": {"cell": {"a": 10.054, "b": 11.923, "c": 6.04}, "sites": [["La", "8j", 0.2355, 0.3725, 0], ["Pd", "4a", 0, 0, 0.25], ["Pd", "8j", 0.1092, 0.6365, 0], ["Si", "4b", 0.5, 0, 0.25], ["Si", "8g", 0, 0.2279, 0.25], ["Si", "8j", 0.1449, 0.1159, 0]], "relaxed_in": "r²SCAN", "starting_structure": "a calculated one from the Alexandria database"}, "ground_state": {"method": "r²SCAN", "program": "our DFT code", "energy_above_hull_meV_per_atom": 0, "magnetic_order": "none"}, "notes_on_the_results": {"notes": ["Within 1.5 eV of the Fermi level the density of states, per eV and atom and averaged over about 0.1 eV, is highest (0.67) at the upper end of that range. Within 1.5 eV of the Fermi level it is lowest (0.25) at +0.15 eV."]}, "run_times": {"this_property": ["Our DFT code, r²SCAN single point with density of states (20 atoms, 7×7×7 k-mesh, 13×13×13 k-mesh for the density of states): 1.9 min on 16 vCPUs (AMD EPYC)."]}}